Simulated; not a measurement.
{"series": "On amorphous GaF₃, one Ga atom takes one CH₃ after another", "what_changes": "their number", "about": "These values are gathered from the members' own records, and the series may have further members that aren't given here. A pair of members is compared in the methods that have both. The methods disagree on it if two put it in opposite orders, each by more than any stated margin, and it's otherwise too close to tell if one is within that margin. Signs are counted likewise. A percentage is null where the mean size is within the margin. Agreement between methods doesn't show that they're right.", "quantities": [{"quantity": "the energy to take up the last ligand from its acid, in eV", "methods_and_checks": ["A model of a step in thermal atomic layer etching. Materials and reagents are varied systematically, so this pair needn't be a known or workable etch. Each value is the energy of its equation's right side less the left, so a large positive one is a very unfavourable step. What isn't in square brackets is a gas. Each gas is the one written molecule, though some would condense or form dimers, as those of Al and Ga do strongly. Plane-wave PAW DFT, with no zero-point terms. Learned potentials proposed the structures, r²SCAN+rVV10 converged them, and any other method is a single point on those. RPBE has no dispersion term, so can put a state that dispersion binds, as it does a large adsorbed molecule, far too high. This sort missed our check against the temperatures at which chlorosilanes and TiCl₄ begin to etch fluoride powders, which tests only an order. Over 17 cases, the energy of an atom's whole removal from one flat face in r²SCAN+rVV10 put 28 of 38 like pairs (74%) in the measured order, where the mark was 75% and chance gives 50%. Those cases rest on seven slabs, and no other ligand or sort of surface was tested. With two or more ligands on the atom, one search alone can miss a far lower form. "], "members": [{"member": "1", "note": "[surface] + CH₄ → [Ga with 1 CH₃] + HF. Its own record lists a doubt.", "r²SCAN+rVV10": 0.43, "HSE06-D3(BJ)": 0.29, "rev-vdW-DF2": 0.26, "RPBE": 0.31, "ωB97M-V": 0.33}, {"member": "2", "note": "[Ga with 1 CH₃] + CH₄ → [Ga with 2 CH₃] + HF. With 2 CH₃, the Ga atom has moved 3.4 Å from its site, and is already partly removed. By a learned potential, the surface with 2 CH₃ on its Ga atom and 2 F fewer is metastable by about 0.4 eV. Its own record lists a doubt.", "r²SCAN+rVV10": 1.82, "HSE06-D3(BJ)": 1.74, "rev-vdW-DF2": 1.6, "RPBE": 1.7, "ωB97M-V": 1.73}, {"member": "3", "note": "[Ga with 2 CH₃] + CH₄ → [Ga with 3 CH₃] + HF. With 2 CH₃, the Ga atom has moved 3.4 Å from its site, and is already partly removed. With 3 CH₃, the Ga atom has moved 2.4 Å from its site, and is already partly removed. With 3 CH₃, a ligand is mainly bonded to a neighbouring Ga atom. By a learned potential, the surface with 3 CH₃ on its Ga atom and 3 F fewer is metastable by about 0.9 eV. Its own record lists a doubt.", "r²SCAN+rVV10": 1.9, "HSE06-D3(BJ)": 1.47, "rev-vdW-DF2": 1.48, "RPBE": 1.14, "ωB97M-V": 1.77}], "agreement": {"margin": 0.03, "all methods but RPBE": {"on_each_member's_sign": {"agree": 3, "disagree": 0}, "on_each_pair's_order": {"agree": 2, "disagree": 1}}, "all methods": {"on_each_member's_sign": {"agree": 3, "disagree": 0}, "on_each_pair's_order": {"agree": 2, "disagree": 1}}, "HSE06-D3(BJ) against r²SCAN+rVV10": {"on_each_member's_sign": {"agree": 3, "disagree": 0}, "on_each_pair's_order": {"agree": 2, "disagree": 1}, "mean_difference": -0.217, "mean_absolute_difference_as_percent_of_the_mean_size": 15.7, "mean_absolute_difference_in_changes_between_members_as_percent_of_their_mean_size": 23.8}, "rev-vdW-DF2 against r²SCAN+rVV10": {"on_each_member's_sign": {"agree": 3, "disagree": 0}, "on_each_pair's_order": {"agree": 2, "disagree": 1}, "mean_difference": -0.27, "mean_absolute_difference_as_percent_of_the_mean_size": 19.5, "mean_absolute_difference_in_changes_between_members_as_percent_of_their_mean_size": 17.0}, "ωB97M-V against r²SCAN+rVV10": {"on_each_member's_sign": {"agree": 3, "disagree": 0}, "on_each_pair's_order": {"agree": 3, "disagree": 0}, "mean_difference": -0.107, "mean_absolute_difference_as_percent_of_the_mean_size": 7.7, "mean_absolute_difference_in_changes_between_members_as_percent_of_their_mean_size": 2.7}, "RPBE against r²SCAN+rVV10": {"on_each_member's_sign": {"agree": 3, "disagree": 0}, "on_each_pair's_order": {"agree": 2, "disagree": 1}, "mean_difference": -0.333, "mean_absolute_difference_as_percent_of_the_mean_size": 24.1, "mean_absolute_difference_in_changes_between_members_as_percent_of_their_mean_size": 43.5}}}, {"quantity": "the energy for the atom to leave with its ligands, in eV", "methods_and_checks": ["A model of a step in thermal atomic layer etching. Materials and reagents are varied systematically, so this pair needn't be a known or workable etch. Each value is the energy of its equation's right side less the left, so a large positive one is a very unfavourable step. What isn't in square brackets is a gas. Each gas is the one written molecule, though some would condense or form dimers, as those of Al and Ga do strongly. Plane-wave PAW DFT, with no zero-point terms. Learned potentials proposed the structures, r²SCAN+rVV10 converged them, and any other method is a single point on those. RPBE has no dispersion term, so can put a state that dispersion binds, as it does a large adsorbed molecule, far too high. This sort missed our check against the temperatures at which chlorosilanes and TiCl₄ begin to etch fluoride powders, which tests only an order. Over 17 cases, the energy of an atom's whole removal from one flat face in r²SCAN+rVV10 put 28 of 38 like pairs (74%) in the measured order, where the mark was 75% and chance gives 50%. Those cases rest on seven slabs, and no other ligand or sort of surface was tested. With two or more ligands on the atom, one search alone can miss a far lower form. "], "members": [{"member": "1", "note": "[Ga with 1 CH₃] → [vacancy] + GaF₂(CH₃). In r²SCAN+rVV10 the vacancy can heal by 0.1 eV. Its own record lists a doubt.", "r²SCAN+rVV10": 3.23, "HSE06-D3(BJ)": 2.95, "rev-vdW-DF2": 2.66, "RPBE": 1.87, "ωB97M-V": 3.14}, {"member": "2", "note": "[Ga with 2 CH₃] → [vacancy] + GaF(CH₃)₂. With 2 CH₃, the Ga atom has moved 3.4 Å from its site, and is already partly removed. By a learned potential, the surface with 2 CH₃ on its Ga atom and 2 F fewer is metastable by about 0.4 eV. In r²SCAN+rVV10 the vacancy can heal by 0.1 eV. Its own record lists a doubt.", "r²SCAN+rVV10": 2.48, "HSE06-D3(BJ)": 2.17, "rev-vdW-DF2": 2.07, "RPBE": 1.18, "ωB97M-V": 2.41}, {"member": "3", "note": "[Ga with 3 CH₃] → [vacancy] + Ga(CH₃)₃. With 3 CH₃, the Ga atom has moved 2.4 Å from its site, and is already partly removed. With 3 CH₃, a ligand is mainly bonded to a neighbouring Ga atom. By a learned potential, the surface with 3 CH₃ on its Ga atom and 3 F fewer is metastable by about 0.9 eV. In r²SCAN+rVV10 the vacancy can heal by 0.1 eV. Its own record lists a doubt.", "r²SCAN+rVV10": 1.99, "HSE06-D3(BJ)": 1.98, "rev-vdW-DF2": 1.95, "RPBE": 1.4, "ωB97M-V": 1.97}], "agreement": {"margin": 0.03, "all methods but RPBE": {"on_each_member's_sign": {"agree": 3, "disagree": 0}, "on_each_pair's_order": {"agree": 3, "disagree": 0}}, "all methods": {"on_each_member's_sign": {"agree": 3, "disagree": 0}, "on_each_pair's_order": {"agree": 2, "disagree": 1}}, "HSE06-D3(BJ) against r²SCAN+rVV10": {"on_each_member's_sign": {"agree": 3, "disagree": 0}, "on_each_pair's_order": {"agree": 3, "disagree": 0}, "mean_difference": -0.2, "mean_absolute_difference_as_percent_of_the_mean_size": 7.8, "mean_absolute_difference_in_changes_between_members_as_percent_of_their_mean_size": 24.2}, "rev-vdW-DF2 against r²SCAN+rVV10": {"on_each_member's_sign": {"agree": 3, "disagree": 0}, "on_each_pair's_order": {"agree": 3, "disagree": 0}, "mean_difference": -0.34, "mean_absolute_difference_as_percent_of_the_mean_size": 13.2, "mean_absolute_difference_in_changes_between_members_as_percent_of_their_mean_size": 42.7}, "ωB97M-V against r²SCAN+rVV10": {"on_each_member's_sign": {"agree": 3, "disagree": 0}, "on_each_pair's_order": {"agree": 3, "disagree": 0}, "mean_difference": -0.06, "mean_absolute_difference_as_percent_of_the_mean_size": 2.3, "mean_absolute_difference_in_changes_between_members_as_percent_of_their_mean_size": 5.6}, "RPBE against r²SCAN+rVV10": {"on_each_member's_sign": {"agree": 3, "disagree": 0}, "on_each_pair's_order": {"agree": 2, "disagree": 1}, "mean_difference": -1.08, "mean_absolute_difference_as_percent_of_the_mean_size": 42.2, "mean_absolute_difference_in_changes_between_members_as_percent_of_their_mean_size": 62.1}}}, {"quantity": "the energy of the whole removal from this site, in eV", "methods_and_checks": ["A model of a step in thermal atomic layer etching. Materials and reagents are varied systematically, so this pair needn't be a known or workable etch. Each value is the energy of its equation's right side less the left, so a large positive one is a very unfavourable step. What isn't in square brackets is a gas. Each gas is the one written molecule, though some would condense or form dimers, as those of Al and Ga do strongly. Plane-wave PAW DFT, with no zero-point terms. Learned potentials proposed the structures, r²SCAN+rVV10 converged them, and any other method is a single point on those. RPBE has no dispersion term, so can put a state that dispersion binds, as it does a large adsorbed molecule, far too high. This sort missed our check against the temperatures at which chlorosilanes and TiCl₄ begin to etch fluoride powders, which tests only an order. Over 17 cases, the energy of an atom's whole removal from one flat face in r²SCAN+rVV10 put 28 of 38 like pairs (74%) in the measured order, where the mark was 75% and chance gives 50%. Those cases rest on seven slabs, and no other ligand or sort of surface was tested. With two or more ligands on the atom, one search alone can miss a far lower form. "], "members": [{"member": "1", "note": "[surface] + CH₄ → [vacancy] + GaF₂(CH₃) + HF. In r²SCAN+rVV10 the vacancy can heal by 0.1 eV. Its own record lists a doubt.", "r²SCAN+rVV10": 3.66, "HSE06-D3(BJ)": 3.23, "rev-vdW-DF2": 2.92, "RPBE": 2.18, "ωB97M-V": 3.46}, {"member": "2", "note": "[surface] + 2 CH₄ → [vacancy] + GaF(CH₃)₂ + 2 HF. In r²SCAN+rVV10 the vacancy can heal by 0.1 eV. Its own record lists a doubt.", "r²SCAN+rVV10": 4.73, "HSE06-D3(BJ)": 4.19, "rev-vdW-DF2": 3.93, "RPBE": 3.2, "ωB97M-V": 4.46}, {"member": "3", "note": "[surface] + 3 CH₄ → [vacancy] + Ga(CH₃)₃ + 3 HF. In r²SCAN+rVV10 the vacancy can heal by 0.1 eV. Its own record lists a doubt.", "r²SCAN+rVV10": 6.14, "HSE06-D3(BJ)": 5.47, "rev-vdW-DF2": 5.3, "RPBE": 4.55, "ωB97M-V": 5.79}], "agreement": {"margin": 0.03, "all methods but RPBE": {"on_each_member's_sign": {"agree": 3, "disagree": 0}, "on_each_pair's_order": {"agree": 3, "disagree": 0}}, "all methods": {"on_each_member's_sign": {"agree": 3, "disagree": 0}, "on_each_pair's_order": {"agree": 3, "disagree": 0}}, "HSE06-D3(BJ) against r²SCAN+rVV10": {"on_each_member's_sign": {"agree": 3, "disagree": 0}, "on_each_pair's_order": {"agree": 3, "disagree": 0}, "mean_difference": -0.547, "mean_absolute_difference_as_percent_of_the_mean_size": 11.3, "mean_absolute_difference_in_changes_between_members_as_percent_of_their_mean_size": 9.7}, "rev-vdW-DF2 against r²SCAN+rVV10": {"on_each_member's_sign": {"agree": 3, "disagree": 0}, "on_each_pair's_order": {"agree": 3, "disagree": 0}, "mean_difference": -0.793, "mean_absolute_difference_as_percent_of_the_mean_size": 16.4, "mean_absolute_difference_in_changes_between_members_as_percent_of_their_mean_size": 4.0}, "ωB97M-V against r²SCAN+rVV10": {"on_each_member's_sign": {"agree": 3, "disagree": 0}, "on_each_pair's_order": {"agree": 3, "disagree": 0}, "mean_difference": -0.273, "mean_absolute_difference_as_percent_of_the_mean_size": 5.6, "mean_absolute_difference_in_changes_between_members_as_percent_of_their_mean_size": 6.0}, "RPBE against r²SCAN+rVV10": {"on_each_member's_sign": {"agree": 3, "disagree": 0}, "on_each_pair's_order": {"agree": 3, "disagree": 0}, "mean_difference": -1.53, "mean_absolute_difference_as_percent_of_the_mean_size": 31.7, "mean_absolute_difference_in_changes_between_members_as_percent_of_their_mean_size": 4.4}}}, {"quantity": "the energy to take up the last ligand from another reagent, in eV", "methods_and_checks": ["A model of a step in thermal atomic layer etching. Materials and reagents are varied systematically, so this pair needn't be a known or workable etch. Each value is the energy of its equation's right side less the left, so a large positive one is a very unfavourable step. What isn't in square brackets is a gas. Each gas is the one written molecule, though some would condense or form dimers, as those of Al and Ga do strongly. Plane-wave PAW DFT, with no zero-point terms. Learned potentials proposed the structures, r²SCAN+rVV10 converged them, and any other method is a single point on those. RPBE has no dispersion term, so can put a state that dispersion binds, as it does a large adsorbed molecule, far too high. This sort missed our check against the temperatures at which chlorosilanes and TiCl₄ begin to etch fluoride powders, which tests only an order. Over 17 cases, the energy of an atom's whole removal from one flat face in r²SCAN+rVV10 put 28 of 38 like pairs (74%) in the measured order, where the mark was 75% and chance gives 50%. Those cases rest on seven slabs, and no other ligand or sort of surface was tested. With two or more ligands on the atom, one search alone can miss a far lower form. "], "members": [{"member": "1", "note": "[surface] + Al(CH₃)₃ → [Ga with 1 CH₃] + AlF(CH₃)₂. Its own record lists a doubt.", "r²SCAN+rVV10": -1.74, "HSE06-D3(BJ)": -1.75, "rev-vdW-DF2": -1.84, "RPBE": -1.75, "ωB97M-V": -1.79}, {"member": "2", "note": "[Ga with 1 CH₃] + Al(CH₃)₃ → [Ga with 2 CH₃] + AlF(CH₃)₂. With 2 CH₃, the Ga atom has moved 3.4 Å from its site, and is already partly removed. By a learned potential, the surface with 2 CH₃ on its Ga atom and 2 F fewer is metastable by about 0.4 eV. Its own record lists a doubt.", "r²SCAN+rVV10": -0.35, "HSE06-D3(BJ)": -0.3, "rev-vdW-DF2": -0.5, "RPBE": -0.36, "ωB97M-V": -0.39}, {"member": "3", "note": "[Ga with 2 CH₃] + Al(CH₃)₃ → [Ga with 3 CH₃] + AlF(CH₃)₂. With 2 CH₃, the Ga atom has moved 3.4 Å from its site, and is already partly removed. With 3 CH₃, the Ga atom has moved 2.4 Å from its site, and is already partly removed. With 3 CH₃, a ligand is mainly bonded to a neighbouring Ga atom. By a learned potential, the surface with 3 CH₃ on its Ga atom and 3 F fewer is metastable by about 0.9 eV. Its own record lists a doubt.", "r²SCAN+rVV10": -0.27, "HSE06-D3(BJ)": -0.57, "rev-vdW-DF2": -0.62, "RPBE": -0.92, "ωB97M-V": -0.35}], "agreement": {"margin": 0.03, "all methods but RPBE": {"on_each_member's_sign": {"agree": 3, "disagree": 0}, "on_each_pair's_order": {"agree": 2, "disagree": 1}}, "all methods": {"on_each_member's_sign": {"agree": 3, "disagree": 0}, "on_each_pair's_order": {"agree": 2, "disagree": 1}}, "HSE06-D3(BJ) against r²SCAN+rVV10": {"on_each_member's_sign": {"agree": 3, "disagree": 0}, "on_each_pair's_order": {"agree": 2, "disagree": 1}, "mean_difference": -0.0867, "mean_absolute_difference_as_percent_of_the_mean_size": 15.3, "mean_absolute_difference_in_changes_between_members_as_percent_of_their_mean_size": 23.8}, "rev-vdW-DF2 against r²SCAN+rVV10": {"on_each_member's_sign": {"agree": 3, "disagree": 0}, "on_each_pair's_order": {"agree": 2, "disagree": 1}, "mean_difference": -0.2, "mean_absolute_difference_as_percent_of_the_mean_size": 25.4, "mean_absolute_difference_in_changes_between_members_as_percent_of_their_mean_size": 17.0}, "ωB97M-V against r²SCAN+rVV10": {"on_each_member's_sign": {"agree": 3, "disagree": 0}, "on_each_pair's_order": {"agree": 3, "disagree": 0}, "mean_difference": -0.0567, "mean_absolute_difference_as_percent_of_the_mean_size": 7.2, "mean_absolute_difference_in_changes_between_members_as_percent_of_their_mean_size": 2.7}, "RPBE against r²SCAN+rVV10": {"on_each_member's_sign": {"agree": 3, "disagree": 0}, "on_each_pair's_order": {"agree": 2, "disagree": 1}, "mean_difference": -0.223, "mean_absolute_difference_as_percent_of_the_mean_size": 28.4, "mean_absolute_difference_in_changes_between_members_as_percent_of_their_mean_size": 43.5}}}, {"quantity": "the energy of the whole removal from this site by that reagent, in eV", "methods_and_checks": ["A model of a step in thermal atomic layer etching. Materials and reagents are varied systematically, so this pair needn't be a known or workable etch. Each value is the energy of its equation's right side less the left, so a large positive one is a very unfavourable step. What isn't in square brackets is a gas. Each gas is the one written molecule, though some would condense or form dimers, as those of Al and Ga do strongly. Plane-wave PAW DFT, with no zero-point terms. Learned potentials proposed the structures, r²SCAN+rVV10 converged them, and any other method is a single point on those. RPBE has no dispersion term, so can put a state that dispersion binds, as it does a large adsorbed molecule, far too high. This sort missed our check against the temperatures at which chlorosilanes and TiCl₄ begin to etch fluoride powders, which tests only an order. Over 17 cases, the energy of an atom's whole removal from one flat face in r²SCAN+rVV10 put 28 of 38 like pairs (74%) in the measured order, where the mark was 75% and chance gives 50%. Those cases rest on seven slabs, and no other ligand or sort of surface was tested. With two or more ligands on the atom, one search alone can miss a far lower form. "], "members": [{"member": "1", "note": "[surface] + Al(CH₃)₃ → [vacancy] + GaF₂(CH₃) + AlF(CH₃)₂. In r²SCAN+rVV10 the vacancy can heal by 0.1 eV. Its own record lists a doubt.", "r²SCAN+rVV10": 1.49, "HSE06-D3(BJ)": 1.19, "rev-vdW-DF2": 0.82, "RPBE": 0.12, "ωB97M-V": 1.35}, {"member": "2", "note": "[surface] + 2 Al(CH₃)₃ → [vacancy] + GaF(CH₃)₂ + 2 AlF(CH₃)₂. In r²SCAN+rVV10 the vacancy can heal by 0.1 eV. Its own record lists a doubt.", "r²SCAN+rVV10": 0.39, "HSE06-D3(BJ)": 0.12, "rev-vdW-DF2": -0.27, "RPBE": -0.92, "ωB97M-V": 0.23}, {"member": "3", "note": "[surface] + 3 Al(CH₃)₃ → [vacancy] + Ga(CH₃)₃ + 3 AlF(CH₃)₂. In r²SCAN+rVV10 the vacancy can heal by 0.1 eV. Its own record lists a doubt.", "r²SCAN+rVV10": -0.37, "HSE06-D3(BJ)": -0.64, "rev-vdW-DF2": -1.01, "RPBE": -1.63, "ωB97M-V": -0.55}], "agreement": {"margin": 0.03, "all methods but RPBE": {"on_each_member's_sign": {"agree": 2, "disagree": 1}, "on_each_pair's_order": {"agree": 3, "disagree": 0}}, "all methods": {"on_each_member's_sign": {"agree": 2, "disagree": 1}, "on_each_pair's_order": {"agree": 3, "disagree": 0}}, "HSE06-D3(BJ) against r²SCAN+rVV10": {"on_each_member's_sign": {"agree": 3, "disagree": 0}, "on_each_pair's_order": {"agree": 3, "disagree": 0}, "mean_difference": -0.28, "mean_absolute_difference_as_percent_of_the_mean_size": 37.3, "mean_absolute_difference_in_changes_between_members_as_percent_of_their_mean_size": 1.6}, "rev-vdW-DF2 against r²SCAN+rVV10": {"on_each_member's_sign": {"agree": 2, "disagree": 1}, "on_each_pair's_order": {"agree": 3, "disagree": 0}, "mean_difference": -0.657, "mean_absolute_difference_as_percent_of_the_mean_size": 87.6, "mean_absolute_difference_in_changes_between_members_as_percent_of_their_mean_size": 1.6}, "ωB97M-V against r²SCAN+rVV10": {"on_each_member's_sign": {"agree": 3, "disagree": 0}, "on_each_pair's_order": {"agree": 3, "disagree": 0}, "mean_difference": -0.16, "mean_absolute_difference_as_percent_of_the_mean_size": 21.3, "mean_absolute_difference_in_changes_between_members_as_percent_of_their_mean_size": 2.2}, "RPBE against r²SCAN+rVV10": {"on_each_member's_sign": {"agree": 2, "disagree": 1}, "on_each_pair's_order": {"agree": 3, "disagree": 0}, "mean_difference": -1.31, "mean_absolute_difference_as_percent_of_the_mean_size": 175.1, "mean_absolute_difference_in_changes_between_members_as_percent_of_their_mean_size": 5.9}}}]}